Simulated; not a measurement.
{"formula": "LaMnCo2", "space_group": "Pmmn", "property": "relaxed structure and formation energy", "method": {"name": "r²SCAN", "program": "dft", "known_error": "On magnetic metals in our tests, it missed measured formation enthalpies by 0.08 eV per atom and volumes by 2% on average. Its competing phases and elements may have used any of our builds. Put on one zero, their energies agreed within 0.13 meV per atom in nine of ten, but about one magnetic run in fifty ended in another state."}, "notes": ["A learned potential took the relaxation's first steps, and DFT finished it. No distortion of lower symmetry was looked for, except any that an order of spins or orbitals brings, so the crystal may be unstable against one.", "The hull is built from a list of measured and predicted phases of these elements, in the same method. Most of those were relaxed by a learned potential and then loosely by DFT, which in a few left the potential's cell as it was.", "In our tests the cohesive energies of 22 transition metals missed by 0.4 eV per atom on average, and a compound carries its elements' errors in proportion.", "The states at the Fermi level are averaged over about 0.1 eV.", "Our list of phases has no other structure of this formula, so none was compared.", "r²SCAN puts the magnetic metals Cr, Fe and Co too low in energy beside many of their compounds, so one that has been made can seem unstable, most of all where that element is among its competing phases. In our tests, the formation energies of CoSb, Co₂P, Zr₂Co, HfCo₂, FeGe, FeSi and Cr₃Si lay about 0.1 to 0.2 eV per atom above measured ones, but those of Pt's alloys with Cr or Fe (CrPt₃, FePt, FePt₃ and Fe₃Pt) lay about as far below.", "r²SCAN can give a metal moments that are too large, or that the real one lacks, and can choose the wrong order."], "values": {"formation_energy_eV_per_atom": 0.065, "energy_above_hull_meV_per_atom": 194, "cohesive_energy_eV_per_atom": 4.09, "band_gap_eV": 0.0, "states_at_fermi_level_per_eV_per_atom": 0.78, "unenhanced_sommerfeld_coefficient_mJ_per_K2_per_mol_of_atoms": 1.84, "density_g_per_cm3": 6.7, "volume_Å3_per_atom": 19.31, "magnetic_order": "ferromagnetic", "kind_of_order_is_decided_in_this_method": true, "net_moment_μB_per_formula_unit": 6.15, "dimensions_of_bonding": 3, "is_polar": false, "nearest_neighbours_Å": {"Co–Co": 2.42, "Mn–Co": 2.45, "La–Co": 2.81}, "neighbours": {"La": "8 Co (2 at 2.81, 2 at 3.32 and 4 at 3.39 Å, the nearest two 51° apart) and 4 Mn (2 at 3.29 and 2 at 3.52 Å)", "Mn": "6 Co (4 at 2.45 and 2 at 2.53 Å) and 4 La (2 at 3.29 and 2 at 3.52 Å)", "Co": "3 Co at 2.42 Å, 3 Mn (2 at 2.45 and 1 at 2.53 Å) and 4 La (1 at 2.81, 1 at 3.32 and 2 at 3.39 Å)"}, "lowest_mixture_of_other_formulas": [{"formula": "LaCo", "space_group": "P6_3/mmc", "share_of_atoms": 0.5, "formation_energy_eV_per_atom": -0.07, "structure_is_from": "our own calculations"}, {"formula": "MnCo2", "space_group": "Cmmm", "share_of_atoms": 0.25, "formation_energy_eV_per_atom": -0.151, "structure_is_from": "our own calculations"}, {"formula": "Mn2Co", "space_group": "I4/mmm", "share_of_atoms": 0.25, "formation_energy_eV_per_atom": -0.227, "structure_is_from": "our own calculations"}], "energy_above_that_mixture_meV_per_atom": 194}, "structure": {"origin_choice": 2, "cell": {"a": 4.129, "b": 6.656, "c": 5.621}, "sites": [["La", "2a", 0.25, 0.25, 0.127], ["Mn", "2b", 0.25, 0.75, 0.3298], ["Co", "4e", 0.25, 0.068, 0.5778]], "relaxed_in": "r²SCAN", "before_relaxation": {"source": "a calculated one from the Alexandria database", "space_group": "Pmmn", "origin_choice": 2, "cell": {"a": 4.072, "b": 6.516, "c": 5.388}, "sites": [["La", "2a", 0.25, 0.25, 0.1217], ["Mn", "2b", 0.25, 0.75, 0.3827], ["Co", "4e", 0.25, 0.0573, 0.6035]]}}, "notes_on_the_results": {"notes": ["The formation energy is relative to double hcp La, antiferromagnetic δ-Mn (lower in r²SCAN than its usual form) and ferromagnetic fcc Co (lower in r²SCAN than its usual form)."]}, "run_times": {"relaxation_and_ground_state": ["The learned potential PET-OMat, first guess at the structure, which DFT may not use (8 atoms): 9 s on 4 vCPUs (Intel Xeon).", "r²SCAN single point, 9 runs (8 atoms, spin-polarised): from 27 s (72 k-points) to 72 s (280 k-points, light settings) on 4 vCPUs (Intel Xeon), summing to 6.8 min.", "r²SCAN single point, 16 runs (spin-polarised): from 15 s (16 atoms, 150 k-points, light settings) to 44 s (8 atoms, 588 k-points) on 16 vCPUs, summing to 7.0 min.", "r²SCAN relaxation, 3 runs (spin-polarised): from 41 s (8 atoms, 280 k-points, 9 steps) to 60 s (16 atoms, 120 k-points, 7 steps) on 16 vCPUs (Intel Xeon), summing to 2.5 min.", "r²SCAN relaxation, with its SCF unconverged (8 atoms, 240 k-points, spin-polarised, 2 steps): 7.2 min on 16 vCPUs (Intel Xeon).", "r²SCAN relaxation (8 atoms, 240 k-points, spin-polarised, 9 steps): 23 min on 16 vCPUs (Intel Xeon).", "r²SCAN single point with band energies (8 atoms, 576 k-points, bands at 256 k-points, spin-polarised): 37 s on 16 vCPUs (Intel Xeon).", "Together these used 11 vCPU-hours."]}}